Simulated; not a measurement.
{"formula": "Ca2WN3", "space_group": "P-1", "property": "electric field gradients and quadrupole couplings", "method": {"name": "r²SCAN", "program": "dft", "known_error": "In our tests on 74 crystals, 83 quadrupole couplings of various elements lay typically 10% from the measured ones, and within 25% four times in five, though small ones can be far off."}, "notes": ["The gradients are for atoms at rest. Vzz is the tensor's principal value of largest size. A coupling is the size of eQVzz/h, for the isotope's tabulated quadrupole moment Q (Stone, IAEA, INDC(NDS)-0833, 2021). A site's number counts its element's sites in the structure's order.", "Spin–orbit coupling is left out, which can move the gradients at and beside W. In our tests it moved some heavy elements' by next to nothing, and Bi's in Bi₂Se₃ by over half.", "We haven't compared a gradient at W with measurement, so the known error doesn't cover it.", "The remaining notes are on the crystal's structure and ground state.", "The gap in r²SCAN is typically 20 to 30% too narrow, by our tests."], "caution": "Some of these results are doubtful; see the notes after them.", "values": {"sites": {"Ca1": {"Vzz_1e21_V_per_m2": 2.0, "asymmetry": 0.61, "isotope": "43Ca", "quadrupole_coupling_size_MHz": 1.98, "highest_NQR_line_MHz": 0.408}, "Ca2": {"Vzz_1e21_V_per_m2": 1.61, "asymmetry": 0.93, "isotope": "43Ca", "quadrupole_coupling_size_MHz": 1.58, "highest_NQR_line_MHz": 0.308}, "W": {"Vzz_1e21_V_per_m2": -27.1, "asymmetry": 0.52}, "N1": {"Vzz_1e21_V_per_m2": -3.59, "asymmetry": 0.65, "Vzz_axis": "towards a neighbouring W", "isotope": "14N", "quadrupole_coupling_size_MHz": 1.77, "highest_NQR_line_MHz": 1.62}, "N2": {"Vzz_1e21_V_per_m2": -1.76, "asymmetry": 0.85, "Vzz_axis": "at 52° to its shortest bond (to W)", "isotope": "14N", "quadrupole_coupling_size_MHz": 0.871, "highest_NQR_line_MHz": 0.838}, "N3": {"Vzz_1e21_V_per_m2": -3.3, "asymmetry": 0.74, "Vzz_axis": "towards a neighbouring W", "isotope": "14N", "quadrupole_coupling_size_MHz": 1.63, "highest_NQR_line_MHz": 1.53}}}, "structure": {"cell": {"a": 5.725, "b": 5.878, "c": 6.563, "alpha": 73.29, "beta": 69.71, "gamma": 63.51}, "sites": [["Ca", "2i", 0.0854, 0.195, 0.1843], ["Ca", "2i", 0.3549, 0.5631, 0.279], ["W", "2i", 0.3395, 0.0656, 0.6982], ["N", "2i", 0.0691, 0.3751, 0.7693], ["N", "2i", 0.3168, 0.8863, 0.4863], ["N", "2i", 0.4191, 0.82, 0.9334]], "relaxed_in": "r²SCAN", "starting_structure": "a guess, made by putting other elements into another crystal's structure, and relaxing or resizing it with learned potentials"}, "ground_state": {"method": "r²SCAN", "program": "dft", "energy_above_hull_meV_per_atom": 99, "magnetic_order": "none"}, "notes_on_the_results": {"notes": ["By Löwdin's projections, N1's p orbital along the axis of Vzz holds 1.44 electrons, and the two across it 1.39 each on average; N2's p orbital along the axis of Vzz holds 1.44 electrons, and the two across it 1.39 each on average; N3's p orbital along the axis of Vzz holds 1.42 electrons, and the two across it 1.37 each on average. These counts move charge from anions to cations, so they compare only between sites with like neighbours, and to about 0.03 electron. In our tests an imbalance of under 0.2 electron followed the gradient poorly.", "Where the asymmetry is near 1, Vzz's sign and axis say little."]}, "run_times": {"this_property": ["r²SCAN single point with electric field gradients (12 atoms, 210 k-points): 9 s on 16 vCPUs (AMD EPYC).", "r²SCAN single point (12 atoms, 210 k-points): 9 s on 16 vCPUs (AMD EPYC).", "Together these used 4.8 vCPU-minutes."]}}